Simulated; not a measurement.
{"formula": "Ta2Nb2Pd", "space_group": "I4/mmm", "property": "orbital make-up of the electronic states", "method": {"name": "r²SCAN, with Löwdin's projections of the states", "program": "our DFT code", "known_error": "In our tests on 61 crystals, our DFT code and VASP agreed within 0.05 eV on a centre and 1 point on a share nine times in ten, but another choice of orbitals often changes a share by 10 to 60% of itself, and typically moves a centre by 0.1 eV, or by 0.3 for an early metal's d and 0.7 for a metal's p."}, "notes": ["Our DFT code projects the states on free atoms' orbitals, made orthogonal by Löwdin's method, and our own script averages over energy, so counts and shares are approximate.", "A shell's centre is the mean energy of the middle 80% of its filled states, over all its element's atoms, and its marks are the means around their 10% and 90% points. Its count includes its share of the bonds, so a formally empty shell has one too.", "Energies are from the Fermi level, and states are counted down to −12 eV, or −17 for Ta 5d and Nb 4d. A shell may have gaps between its marks, so its centre is a mean and needn't be a level. Weight in a distant band can pull a mark far out, and the centre too.", "Densities of states are of both spins, and are converged to about 5%, except beside narrow peaks and in dips. Those at the Fermi level are averaged over about 0.1 eV, so beside a steep edge they take in its tail.", "The rest of the states lies in shells that aren't named, such as most elements' outer s, or in no orbital, as between the atoms. Most metals' empty p shells aren't projected on, so their neighbours' counts and shares take in part of that weight.", "These states are calculated without spin–orbit coupling, which would split Ta 5d."], "structure": {"cell": {"a": 3.294, "c": 16.008}, "sites": [["Ta", "4e", 0, 0, 0.401], ["Nb", "4e", 0, 0, 0.1999], ["Pd", "2a", 0, 0, 0]], "relaxed_in": "r²SCAN", "starting_structure": "a calculated one from the Alexandria database"}, "values": {"filled_shells": {"Ta 5d": {"electrons_per_atom": 3.8, "centre_eV": -2.34, "lower_mark_eV": -4.9, "upper_mark_eV": -0.5}, "Nb 4d": {"electrons_per_atom": 4.3, "centre_eV": -1.97, "lower_mark_eV": -3.8, "upper_mark_eV": -0.6}, "Pd 4d": {"electrons_per_atom": 9.1, "centre_eV": -4.26, "lower_mark_eV": -5.4, "upper_mark_eV": -2.2}}, "states_at_the_fermi_level_per_eV_per_atom": 0.79, "mean_states_per_eV_per_atom_in_ranges_from_the_fermi_level": {"−1.5 to 0 eV": 0.95, "−0.3 to 0 eV": 0.68, "0 to 0.3 eV": 1.18, "0 to 1.5 eV": 0.91}, "shares_at_the_fermi_level_percent": {"Ta 5d": 50, "Nb 4d": 27, "Pd 4d": 9, "the rest": 14}, "states_at_the_fermi_level_per_eV_per_atom_of_its_element": {"Ta 5d": 0.99, "Nb 4d": 0.53, "Pd 4d": 0.36}}, "ground_state": {"method": "r²SCAN", "program": "our DFT code", "energy_above_hull_meV_per_atom": 70, "magnetic_order": "none"}, "notes_on_the_results": {"notes": ["Within 1.5 eV of the Fermi level the density of states, per eV and atom and averaged over about 0.1 eV, is highest (1.37) at +0.25 eV. It stays above half of that from −0.13 to +0.68 eV. Within 1.5 eV of the Fermi level it is lowest (0.55) at the upper end of that range."]}, "run_times": {"this_property": ["Our DFT code, r²SCAN single point with density of states (5 atoms, 11×11×11 k-mesh, 20×20×20 k-mesh for the density of states): 19 s on 16 vCPUs (Intel Xeon)."]}}